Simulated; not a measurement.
{"formula": "Zr2Al3", "space_group": "Fdd2", "property": "surface energy and work function", "of": {"face": "(1 0 0)", "termination": "ZrAl, with Al at 0.66 Å beneath it as cut"}, "method": {"name": "r²SCAN on a slab", "program": "dft", "known_error": "In our r²SCAN tests, work functions were 0.2 eV too low on average and up to 0.7 (37 faces of 16 crystals), and five elements' mean surface energies within 21% of measurement; compounds' are untested."}, "notes": ["The surface stress is rough: in our test on one face of a metal, it went from 0.8 to 1.9 N/m with the mesh and the thickness.", "The cut breaks 25.8 Zr–Al (2.88 to 3.20 Å), 10.3 Al–Al (2.64 to 2.78 Å) and 5.2 Zr–Zr (3.43 Å) bonds per nm², for the two new faces together.", "The slab is bare and stoichiometric. A learned potential (PET-OMat) chose its cut and starting positions, from which r²SCAN relaxed it. A reconstruction may have been missed, and no other thickness was tried."], "structure": {"cell": {"a": 9.59, "b": 13.942, "c": 5.569}, "sites": [["Zr", "16b", 0.0688, 0.1973, 0], ["Al", "8a", 0, 0, 0.1404], ["Al", "16b", 0.069, 0.1156, 0.5076]], "relaxed_in": "r²SCAN", "starting_structure": "a calculated one from the Materials Project", "slab": {"atoms": 30, "thickness_A": 14.4, "surface_cell": {"a": 5.57, "b": 7.51, "gamma": 111.8}}}, "values": {"surface_energy_J_per_m2": 1.86, "work_function_eV": 3.85, "tensile_surface_stress_averaged_over_directions_N_per_m": 1.3, "outer_atoms_move_out_from_slab_middle_A": {"Al": -0.02, "Zr": -0.15}}, "ground_state": {"method": "r²SCAN", "program": "dft", "energy_above_hull_meV_per_atom": 8, "magnetic_order": "none"}, "run_times": {"this_property": ["The learned potential PET-OMat, first guess at the structure, which DFT may not use (10 atoms): 11 s on 4 vCPUs (AMD EPYC).", "The learned potential PET-OMat, screening and relaxations of candidate slabs, 4 runs (at most 112 atoms): from 29 s (1 face) to 3.4 min (12 faces) on 16 vCPUs (Intel Xeon), summing to 5.2 min.", "r²SCAN relaxation in a fixed cell (30 atoms, 35 k-points, cell with vacuum, 5 steps): 95 s on 4 vCPUs (AMD EPYC 9R45).", "r²SCAN relaxation in a fixed cell, 2 runs (cell with vacuum): 44 s (20 atoms, 49 k-points, 5 steps) and 64 s (30 atoms, 35 k-points, 6 steps) on 16 vCPUs (Intel Xeon).", "r²SCAN relaxation in a fixed cell, 2 runs (cell with vacuum): 5 s (30 atoms, 35 k-points, 5 steps) and 5 s (40 atoms, 28 k-points, 6 steps) on one H100 GPU.", "r²SCAN single point, 7 runs: from 2.0 min (10 atoms, 1,200 k-points) to 4.4 min (30 atoms, 80 k-points, cell with vacuum) on 4 vCPUs (Intel Xeon), summing to 23 min.", "r²SCAN single point, 2 runs: 27 s (10 atoms, 10×10×10 k-mesh) and 59 s (20 atoms, 100 k-points, cell with vacuum) on 16 vCPUs (Intel Xeon).", "Together these used 3.9 vCPU-hours and 10 s of an H100.", "These runs were for 5 cuts of its faces together."]}}